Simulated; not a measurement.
{"formula": "RbTl3Np2Se6", "space_group": "C2/m", "property": "refractive index and optical absorption", "method": {"name": "r²SCAN+rVV10 by independent particles, moved to HSE06's gap, without excitons, local fields, phonons or spin–orbit coupling", "program": "dft", "known_error": "We have no test on magnets, and in our tests on 54 other crystals with direct gaps over 1.2 eV, it missed the refractive index measured below the gap by 3% on average."}, "notes": ["Spin–orbit coupling, which is left out, splits a partly filled f shell, and may change the gap and this spectrum markedly.", "The onsets share the error of HSE06's gap. We have no test on such magnets, and in our tests on four magnetic dioxides of actinides HSE06 missed the measured gap by 0.3 eV on average.", "The remaining notes are on the crystal's structure and ground state.", "A partly filled 5f shell has several states in r²SCAN, and a calculation can end in one that is up to 0.1 eV per atom above the lowest, with another gap and another ranking of the magnetic orders.", "The ground state's moments on neptunium are the spins alone, without the orbital moments that spin–orbit coupling brings. The real moments on neptunium, and their order, may be quite different, or they may vanish.", "r²SCAN puts the filled 5f levels of neptunium too high and the empty ones too low, so the real gap may be much wider than r²SCAN's.", "With spin–orbit coupling a gap in r²SCAN+rVV10 is usually too narrow, so it needn't be nearer the real one than the gap without.", "r²SCAN+rVV10 can choose the wrong magnetic order, or give one to a crystal that really has none."], "caution": "Some of these results are doubtful; see the notes after them.", "values": {"refractive_index_at_long_wavelengths": 2.81, "electronic_permittivity": 7.9, "refractive_index_at_589_nm": 2.9, "refractive_index_at_589_nm_by_polarisation": {"at 38° from a": 2.76, "along b": 2.91, "at 51° from c": 3.03}, "birefringence_at_long_wavelengths": 0.377, "birefringence_at_589_nm": 0.272, "abbe_number": null, "onset_of_direct_absorption_at_1_per_μm_eV": 1.28, "onset_above_band_gap_eV": 0.25, "onset_of_direct_absorption_at_10_per_μm_eV": 2.48, "direct_absorption_at_589_nm_per_μm": 6.9, "efficiency_of_an_ideal_solar_cell_0.5_μm_thick_by_direct_absorption_percent": 25.6}, "structure": {"cell": {"a": 19.61, "b": 4.278, "c": 9.118, "beta": 102.88}, "sites": [["Rb", "2a", 0, 0, 0], ["Tl", "2c", 0, 0, 0.5], ["Tl", "4i", 0.3435, 0, 0.1685], ["Np", "4i", 0.3257, 0, 0.6653], ["Se", "4i", 0.176, 0, 0.557], ["Se", "4i", 0.1834, 0, 0.1298], ["Se", "4i", 0.4643, 0, 0.7205]], "relaxed_in": "r²SCAN+rVV10", "starting_structure": "a calculated one from the Alexandria database"}, "ground_state": {"method": "r²SCAN+rVV10", "program": "dft", "energy_above_hull_meV_per_atom": 49, "magnetic_order": "antiferromagnetic"}, "notes_on_the_results": {"notes": ["Every transition is moved up by 0.59 eV, which makes the least direct gap 1.09 eV, as in HSE06. The band gap in HSE06 is 1.03 eV, and without phonons nothing is absorbed between the two.", "The transition across r²SCAN+rVV10's least direct gap is forbidden or nearly so: its Kane energy 2|p|²/m is under 0.01 eV. The first transition at that point whose mean Kane energy is 1 eV or more lies 1.93 eV higher.", "Some polarisation reaches 1 per μm at 1.25 eV, and at 1.39 eV all of them do, a spread of 0.15 eV. The first polarisation lies at 4° from a and the last at 29° from c, 77° apart.", "Up to 8 eV, the mean ε₂, smoothed by 0.1 eV, has peaks of 2.8 at 1.5 eV and 11 at 4.9 eV.", "Light of 589 nm lies above the direct gap, so the index there is the real part of a complex one, which we haven't tested and which can change fast with the wavelength. The mean index rises by 0.2401 from 656 to 486 nm, for an Abbe number of 7.9, which doesn't count, since the crystal absorbs at or near those wavelengths.", "Sunlight (AM1.5G) offers 46.6 mA/cm² above the band gap of 1.03 eV, of which a film 500 nm thick on a mirror, with no reflection at its front, absorbs 37.8 by direct transitions. With only the radiative loss of a perfect absorber with that gap, a film's efficiency would be 25.6%. That is as uncertain as the absorption near the edge.", "The shift exceeds the gap that it corrects, so the strength of the absorption near the edge is uncertain. Where that absorption is strong, the index is uncertain too, even at long wavelengths. In a magnet one shift for all transitions is crude, and those within an ion's own shell, which colour many such crystals, are missing. With Tl and Np, spin–orbit coupling could lower the edge by anything from almost nothing to about 1.2 eV, and no value from this spectrum is corrected for that. If p, d or f levels of Tl and Np form a band edge, spin–orbit coupling mixes them, which can brighten a weak or forbidden transition, though not one that parity forbids, and can shrink the spread between polarisations. r²SCAN+rVV10 misplaces the f levels of Np, so the transitions from or to them are unreliable.", "The remaining notes are on the crystal's structure and ground state.", "The ground state's band edges weren't searched for again with spin–orbit coupling, so its gap with that may be too wide."]}, "run_times": {"this_property": ["HSE06 single point with band energies, 2 runs (24 atoms, 15 k-points, bands at 7 k-points, spin-polarised): 29 to 42 min each on 32 vCPUs (Intel Xeon).", "PBEsol+U single point, 2 runs (24 atoms, 5 k-points, spin-polarised): 2.5 to 7.7 min each on 4 vCPUs (Intel Xeon).", "PBEsol+U search for the lowest filling of the orbitals (24 atoms, 5 k-points, spin-polarised, light settings): 24 min on 4 vCPUs (Intel Xeon).", "r²SCAN+rVV10 single point with independent-particle optics, 2 runs (24 atoms, 60 k-points, spin-polarised): 15 min (1 k-point for the optics, 80 empty bands) and 55 min (178 empty bands, k·p interpolation between the k-points) on 16 vCPUs (Intel Xeon).", "Together these used 58 vCPU-hours."]}}